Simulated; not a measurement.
{"formula": "C16H18N2S2", "space_group": "P2_1/c", "property": "orbital make-up of the electronic states", "method": {"name": "r²SCAN+rVV10, with Löwdin's projections of the states", "program": "our DFT code", "known_error": "In our tests on 61 crystals, our DFT code and VASP agreed within 0.05 eV on a centre and 1 point on a share nine times in ten, but another choice of orbitals often changes a share by 10 to 60% of itself, and typically moves a centre by 0.1 eV, or by 0.3 for an early metal's d and 0.7 for a metal's p."}, "notes": ["Our DFT code projects the states on free atoms' orbitals, made orthogonal by Löwdin's method, and our own script averages over energy, so counts and shares are approximate.", "A shell's centre is the mean energy of the middle 80% of its filled states, over all its element's atoms, and its marks are the means around their 10% and 90% points. Its count includes its share of the bonds, so a formally empty shell has one too.", "What a shell has below the lowest energy that is counted, as in the 2s bands of N, O and F, is left out, so its count can be short.", "Energies are from the valence-band top, and states are counted down to −12 eV. A shell may have gaps between its marks, so its centre is a mean and needn't be a level. Weight in a distant band can pull a mark far out, and the centre too.", "The shares of the highest filled and the lowest empty state are means over any states that are degenerate with them. Those within 0.3 eV can differ, since a flatter band nearby can outweigh that state.", "The rest of the states lies in shells that aren't named, such as most elements' outer s, or in no orbital, as between the atoms.", "The remaining notes are on the crystal's structure and ground state.", "In a crystal of molecules, the gap in r²SCAN+rVV10 was typically 35 to 45% narrower than by G₀W₀ in our tests."], "values": {"filled_shells": {"C 2p": {"electrons_per_atom": 2.9, "centre_eV": -4.66, "lower_mark_eV": -8.9, "upper_mark_eV": -1.1}, "H 1s": {"electrons_per_atom": 0.7, "centre_eV": -5.35, "lower_mark_eV": -9.5, "upper_mark_eV": -1.9}, "N 2p": {"electrons_per_atom": 3.6, "centre_eV": -3.02, "lower_mark_eV": -8.1, "upper_mark_eV": -0.4}, "S 3p": {"electrons_per_atom": 3.7, "centre_eV": -3.09, "lower_mark_eV": -7.1, "upper_mark_eV": -0.8}}, "shares_within_0.3_eV_of_the_valence_band_top_percent": {"C 2p": 75, "N 2p": 20, "S 3p": 2, "H 1s": 2, "the rest": 2}, "shares_within_0.3_eV_of_the_conduction_band_bottom_percent": {"C 2p": 61, "N 2p": 22, "S 3p": 11, "H 1s": 1, "the rest": 5}, "shares_of_the_highest_filled_state_percent": {"C 2p": 78, "N 2p": 18, "S 3p": 3, "the rest": 1}, "shares_of_the_lowest_empty_state_percent": {"C 2p": 60, "N 2p": 21, "S 3p": 12, "H 1s": 2, "the rest": 6}}, "structure": {"cell": {"a": 6.184, "b": 7.256, "c": 17.212, "beta": 106.12}, "sites": [["C", "4e", 0.026, 0.2067, 0.2944], ["C", "4e", 0.0546, 0.0802, 0.3589], ["C", "4e", 0.1455, -0.0026, 0.6368], ["C", "4e", 0.1767, 0.1345, 0.5804], ["C", "4e", 0.195, 0.7239, 0.2493], ["C", "4e", 0.3761, 0.1522, 0.0259], ["C", "4e", 0.3913, 0.5395, 0.5642], ["C", "4e", 0.4178, 0.6867, 0.5045], ["H", "4e", 0.0247, 0.1723, 0.5325], ["H", "4e", 0.1617, 0.2189, 0.7801], ["H", "4e", 0.2157, 0.043, 0.4001], ["H", "4e", 0.2231, 0.1563, 0.9743], ["H", "4e", 0.2684, 0.6925, 0.8018], ["H", "4e", 0.2413, 0.5654, 0.5847], ["H", "4e", 0.2706, 0.6868, 0.4513], ["H", "4e", 0.4279, 0.6762, 0.0319], ["H", "4e", 0.4646, 0.0423, 0.8817], ["N", "4e", 0.3674, 0.2081, 0.5852], ["S", "4e", 0.369, 0.5869, 0.2126]], "relaxed_in": "r²SCAN+rVV10", "starting_structure": "a measured one from the Crystallography Open Database"}, "ground_state": {"method": "r²SCAN+rVV10", "program": "our DFT code", "energy_above_hull_meV_per_atom": 186, "magnetic_order": "none"}, "notes_on_the_results": {"notes": ["The remaining notes are on the crystal's structure and ground state.", "Its volume ends 6% smaller than in the measured structure from which it began. The calculation leaves out thermal and zero-point expansion."]}, "run_times": {"this_property": ["Our DFT code, r²SCAN+rVV10 single point with density of states (76 atoms, 48 k-points, 288-point k-mesh for the density of states): 91 s on 16 vCPUs (AMD EPYC)."]}}